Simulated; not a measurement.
{"formula": "CaHfF6", "space_group": "Fm-3m", "property": "electric field gradients and quadrupole couplings", "method": {"name": "r²SCAN", "program": "dft", "known_error": "In our tests on 74 crystals, 83 quadrupole couplings of various elements lay typically 10% from the measured ones, and within 25% four times in five, though small ones can be far off."}, "notes": ["The gradients are for atoms at rest. Vzz is the tensor's principal value of largest size.", "Spin–orbit coupling is left out, which can move the gradients at and beside Hf. In our tests it moved some heavy elements' by next to nothing, and Bi's in Bi₂Se₃ by over half.", "The remaining notes are on the crystal's structure and ground state.", "The gap of a halide in r²SCAN is typically 25 to 35% too narrow, by our tests."], "structure": {"cell": {"a": 8.506}, "sites": [["Ca", "4a", 0, 0, 0], ["Hf", "4b", 0.5, 0.5, 0.5], ["F", "24e", 0.2646, 0, 0]], "relaxed_in": "r²SCAN", "starting_structure": "a calculated one, made by putting other elements into a structure from the Materials Project or the Crystallography Open Database and relaxing it with the learned potential PET-OMat"}, "values": {"sites": {"Ca": {"Vzz_1e21_V_per_m2": 0.0}, "Hf": {"Vzz_1e21_V_per_m2": 0.0}, "F": {"Vzz_1e21_V_per_m2": 4.52, "asymmetry": 0.0, "Vzz_axis": "along ⟨100⟩ (towards a neighbouring Hf)"}}}, "ground_state": {"method": "r²SCAN", "program": "dft", "energy_above_hull_meV_per_atom": 26, "magnetic_order": "none"}, "notes_on_the_results": {"notes": ["Among the atoms of F, Vzz lies along 3 different directions.", "By Löwdin's projections, F's p orbital along the axis of Vzz holds 1.83 electrons, and the two across it 1.89 each on average. These counts move charge from anions to cations, so they compare only between sites with like neighbours, and to about 0.03 electron. In our tests an imbalance of under 0.2 electron followed the gradient poorly.", "The remaining notes are on the crystal's structure and ground state.", "Another structure of this formula, one from our own calculations in space group P4_2/m, lies 20 meV per atom below the crystal."]}, "run_times": {"this_property": ["r²SCAN single point with electric field gradients (8 atoms, 6×6×6 k-mesh): 5 s on 4 vCPUs (AMD EPYC).", "r²SCAN single point (8 atoms, 6×6×6 k-mesh): 6 s on 4 vCPUs (AMD EPYC).", "Together these used 44 vCPU-seconds."]}}